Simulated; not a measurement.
{"formula": "Na2HPO3·5H2O", "space_group": "Pmn2_1", "property": "phonon spectrum", "method": {"name": "harmonic phonons by finite displacements in r²SCAN+rVV10", "program": "The DFT code for the forces and phonopy 4.13 for the interpolation, with our own scripts for the force constants and sums", "known_error": "In our tests of r²SCAN on insulators without moments, the highest optical frequency at Γ, without any longitudinal shift, was typically 1.3% from the measured one (91 crystals) and the entropy at 298 K 1.2% (62), with nine in ten within about 6 and 4%, but one soft polar mode was 30% too low."}, "notes": ["The force constants are from frozen waves at 8 distinct wavevectors, on a superlattice that is at least 12 Å across.", "The LO–TO splitting is from Born charges and ε∞ found by perturbation theory with r²SCAN.", "The optical frequencies at Γ are without the shift of the longitudinal modes.", "The sums over the modes are given whether or not the crystal survives to each temperature, and leave out anharmonicity and thermal expansion.", "An instability between the calculated wavevectors could be missed, as could a weak one to a uniform strain.", "The Debye temperature is that of a Debye spectrum with the same mean frequency, and can lie far from the usual one, which rests on the sound waves.", "The dispersion's lines are in the reciprocal axes of the conventional cell, and run from Γ up to the wave that doubles the primitive cell. A point with * is interpolated, which is least sure for the lowest branches, and can make a real mode imaginary. At ζ = 0 the longitudinal modes have their shift for that direction. Only the lowest and the highest modes are listed, and … stands for the rest.", "Wavevectors q are in the reciprocal axes of the conventional cell.", "The remaining notes are on the crystal's structure and ground state.", "The gap in r²SCAN+rVV10 is typically 20 to 30% too narrow, by our tests."], "caution": "Some of these results are doubtful; see the notes after them.", "structure": {"cell": {"a": 7.061, "b": 6.401, "c": 8.981}, "sites": [["Na", "2a", 0, 0.0076, 0], ["Na", "2a", 0, 0.963, 0.424], ["H", "2a", 0, 0.3972, 0.4972], ["H", "4b", 0.1113, 0.6841, 0.1935], ["H", "4b", 0.1673, 0.9453, 0.7569], ["H", "4b", 0.2169, 0.3454, 0.8977], ["H", "4b", 0.208, 0.7137, 0.7969], ["H", "4b", 0.2517, 0.3651, 0.0683], ["P", "2a", 0, 0.3527, 0.6512], ["O", "2a", 0, 0.1162, 0.6669], ["O", "2a", 0, 0.776, 0.192], ["O", "4b", 0.1796, 0.4557, 0.7141], ["O", "4b", 0.2304, 0.8565, 0.8307], ["O", "4b", 0.2371, 0.2631, 0.9882]], "relaxed_in": "r²SCAN+rVV10", "starting_structure": "a measured one from the Crystallography Open Database"}, "values": {"has_imaginary_modes": false, "highest_frequency_cm-1": 3608, "optical_frequencies_at_gamma_cm-1": [55, 79, 81, 85, 100, 102, 108, 110, 118, 126, 132, 133, 135, 136, 140, 143, 145, 152, 154, 161, 168, 177, 188, 188, 194, 198, 204, 205, 208, 219, 220, 225, 232, 235, 238, 239, 242, 248, 251, 254, 265, 270, 271, 274, 276, 279, 294, 295, 301, 314, 324, 451, 456, 471, 486, 536, 545, 551, 585, 585, 609, 610, 617, 650, 658, 668, 669, 672, 680, 685, 699, 719, 724, 724, 738, 738, 752, 756, 767, 782, 801, 842, 844, 850, 851, 859, 874, 971, 984, 1034, 1037, 1041, 1047, 1048, 1053, 1099, 1102, 1644, 1647, 1654, 1661, 1675, 1676, 1683, 1692, 1708, 1714, 2397, 2402, 3377, 3378, 3381, 3382, 3422, 3422, 3437, 3445, 3447, 3454, 3460, 3470, 3476, 3479, 3480, 3491, 3525, 3543, 3546, 3581], "highest_longitudinal_frequency_at_gamma_cm-1": 3604, "frequencies_at_zone_boundary_cm-1": {"q = (0, 0, 1/2)": [36, 36, 57, 57, 85, 85, 94, 94, 101, 101, 113, 113, 124, 124, 127, 127, 132, 132, 154, 154, 155, 155, 169, 169, 171, 171, 191, 191, 203, 203, 204, 204, 223, 223, 232, 232, 238, 238, 245, 245, 254, 254, 260, 260, 270, 270, 274, 274, 286, 286, 297, 297, 321, 321, 453, 453, 479, 479, 548, 548, 569, 569, 606, 606, 609, 609, 655, 655, 677, 677, 678, 678, 693, 693, 726, 726, 737, 737, 750, 750, 755, 755, 793, 793, 847, 847, 850, 850, 870, 870, 983, 983, 1036, 1036, 1046, 1046, 1047, 1047, 1101, 1101, 1648, 1648, 1653, 1653, 1676, 1676, 1688, 1688, 1713, 1713, 2402, 2402, 3379, 3379, 3381, 3381, 3422, 3422, 3440, 3440, 3452, 3452, 3476, 3476, 3477, 3477, 3502, 3502, 3534, 3534, 3568, 3568], "q = (0, 1/2, 0)": [44, 51, 57, 64, 80, 82, 91, 96, 97, 100, 102, 108, 115, 119, 125, 137, 138, 142, 143, 150, 159, 162, 166, 168, 169, 180, 186, 191, 199, 210, 214, 219, 220, 223, 228, 232, 232, 234, 244, 246, 248, 250, 256, 261, 264, 269, 271, 283, 287, 292, 294, 296, 312, 326, 450, 460, 471, 488, 540, 542, 559, 584, 600, 616, 616, 623, 653, 654, 670, 671, 679, 684, 688, 696, 714, 720, 727, 727, 730, 743, 756, 764, 801, 821, 836, 837, 845, 850, 859, 876, 971, 981, 1034, 1037, 1040, 1047, 1048, 1049, 1127, 1130, 1632, 1645, 1659, 1664, 1665, 1672, 1689, 1702, 1704, 1731, 2398, 2400, 3377, 3380, 3383, 3383, 3421, 3422, 3439, 3445, 3451, 3451, 3470, 3471, 3475, 3480, 3483, 3496, 3523, 3542, 3575, 3608], "q = (1/2, 0, 0)": [46, 46, 65, 65, 79, 79, 100, 100, 108, 108, 111, 111, 118, 118, 134, 134, 150, 150, 157, 157, 159, 159, 173, 173, 187, 187, 191, 191, 197, 197, 206, 206, 208, 208, 232, 232, 235, 235, 241, 241, 248, 248, 254, 254, 271, 271, 280, 280, 288, 288, 295, 295, 326, 326, 463, 463, 476, 476, 536, 536, 564, 564, 603, 603, 630, 630, 646, 646, 674, 674, 682, 682, 696, 696, 718, 718, 727, 727, 761, 761, 778, 778, 803, 803, 835, 835, 852, 852, 859, 859, 976, 976, 1037, 1037, 1047, 1047, 1087, 1087, 1101, 1101, 1646, 1646, 1659, 1659, 1672, 1672, 1690, 1690, 1709, 1709, 2399, 2399, 3376, 3376, 3396, 3396, 3429, 3429, 3446, 3446, 3447, 3447, 3464, 3464, 3475, 3475, 3489, 3489, 3531, 3531, 3577, 3577], "q = (0, 1/2, 1/2)": [47, 47, 71, 71, 81, 81, 84, 84, 102, 102, 103, 103, 124, 124, 132, 132, 139, 139, 147, 147, 148, 148, 166, 166, 168, 168, 200, 200, 207, 207, 213, 213, 223, 223, 232, 232, 232, 232, 244, 244, 252, 252, 254, 254, 270, 270, 280, 280, 290, 290, 291, 291, 318, 318, 454, 454, 476, 476, 545, 545, 573, 573, 616, 616, 620, 620, 662, 662, 666, 666, 676, 676, 685, 685, 711, 711, 726, 726, 745, 745, 761, 761, 808, 808, 838, 838, 848, 848, 869, 869, 977, 977, 1036, 1036, 1044, 1044, 1048, 1048, 1126, 1126, 1643, 1643, 1654, 1654, 1668, 1668, 1694, 1694, 1722, 1722, 2399, 2399, 3378, 3378, 3383, 3383, 3422, 3422, 3441, 3441, 3455, 3455, 3471, 3471, 3476, 3476, 3487, 3487, 3533, 3533, 3592, 3592], "q = (1/2, 0, 1/2)": [63, 63, 69, 69, 82, 82, 96, 96, 101, 101, 116, 116, 119, 119, 143, 143, 144, 144, 152, 152, 156, 156, 170, 170, 189, 189, 194, 194, 199, 199, 205, 205, 208, 208, 216, 216, 237, 237, 245, 245, 254, 254, 257, 257, 273, 273, 279, 279, 289, 289, 294, 294, 326, 326, 465, 465, 472, 472, 539, 539, 571, 571, 595, 595, 630, 630, 649, 649, 670, 670, 689, 689, 696, 696, 717, 717, 727, 727, 754, 754, 781, 781, 800, 800, 835, 835, 854, 854, 862, 862, 976, 976, 1037, 1037, 1047, 1047, 1078, 1078, 1100, 1100, 1646, 1646, 1656, 1656, 1672, 1672, 1693, 1693, 1708, 1708, 2399, 2399, 3376, 3376, 3393, 3393, 3425, 3425, 3445, 3445, 3448, 3448, 3467, 3467, 3478, 3478, 3491, 3491, 3533, 3533, 3573, 3573], "q = (1/2, 1/2, 0)": [64, 64, 69, 69, 79, 79, 96, 96, 107, 107, 110, 110, 118, 118, 127, 127, 144, 144, 152, 152, 167, 167, 179, 179, 180, 180, 187, 187, 203, 203, 207, 207, 220, 220, 224, 224, 234, 234, 241, 241, 250, 250, 254, 254, 263, 263, 275, 275, 285, 285, 301, 301, 326, 326, 462, 462, 474, 474, 536, 536, 575, 575, 605, 605, 633, 633, 647, 647, 676, 676, 682, 682, 700, 700, 713, 713, 723, 723, 747, 747, 783, 783, 792, 792, 831, 831, 853, 853, 861, 861, 975, 975, 1037, 1037, 1048, 1048, 1064, 1064, 1123, 1123, 1637, 1637, 1657, 1657, 1676, 1676, 1687, 1687, 1720, 1720, 2398, 2398, 3378, 3378, 3389, 3389, 3425, 3425, 3448, 3448, 3450, 3450, 3461, 3461, 3476, 3476, 3485, 3485, 3529, 3529, 3596, 3596], "q = (1/2, 1/2, 1/2)": [67, 67, 74, 74, 82, 82, 94, 94, 106, 106, 110, 110, 114, 114, 130, 130, 141, 141, 148, 148, 164, 164, 174, 174, 188, 188, 191, 191, 195, 195, 212, 212, 220, 220, 229, 229, 234, 234, 239, 239, 249, 249, 254, 254, 261, 261, 277, 277, 291, 291, 297, 297, 325, 325, 464, 464, 470, 470, 539, 539, 577, 577, 612, 612, 633, 633, 646, 646, 670, 670, 680, 680, 697, 697, 714, 714, 726, 726, 744, 744, 783, 783, 792, 792, 831, 831, 854, 854, 862, 862, 976, 976, 1037, 1037, 1048, 1048, 1063, 1063, 1121, 1121, 1645, 1645, 1652, 1652, 1663, 1663, 1703, 1703, 1714, 1714, 2399, 2399, 3378, 3378, 3388, 3388, 3425, 3425, 3449, 3449, 3450, 3450, 3461, 3461, 3478, 3478, 3483, 3483, 3532, 3532, 3593, 3593]}, "dispersion_cm-1": {"(ζ, 0, 0)": {"ζ = 0": [0, 0, 0, 55, 79, 81, 85, 100, 104, 108, 110, 118, 126, 132, 133, 135, 136, "…", 3491, 3525, 3546, 3560, 3581], "ζ = 1/4*": [24, 28, 61, 63, 80, 83, 89, 98, 101, 102, 113, 117, 118, 130, 135, "…", 3490, 3526, 3539, 3569, 3580], "ζ = 1/2": [46, 46, 65, 65, 79, 79, 100, 100, 108, 108, 111, 111, 118, 118, 134, 134, 150, 150, 157, 157, 159, 159, 173, 173, 187, 187, 191, 191, 197, 197, "…", 3464, 3464, 3475, 3475, 3489, 3489, 3531, 3531, 3577, 3577]}, "(0, ζ, 0)": {"ζ = 0": [0, 0, 0, 55, 80, 81, 85, 100, 102, 108, 110, 118, 126, 133, 134, 135, 136, "…", 3525, 3528, 3543, 3546, 3604], "ζ = 1/4*": [28, 38, 54, 72, 74, 83, 88, 95, 100, 101, 107, 109, 114, 117, 126, "…", 3509, 3524, 3543, 3564, 3606], "ζ = 1/2": [44, 51, 57, 64, 80, 82, 91, 96, 97, 100, 102, 108, 115, 119, 125, "…", 3496, 3523, 3542, 3575, 3608]}, "(0, 0, ζ)": {"ζ = 0": [0, 0, 0, 55, 79, 81, 89, 100, 102, 110, 114, 120, 126, 132, 133, 136, 137, "…", 3520, 3525, 3543, 3549, 3581], "ζ = 1/4*": [19, 29, 45, 49, 80, 85, 86, 100, 104, 112, 112, 119, 119, 130, 132, "…", 3513, 3527, 3540, 3556, 3577], "ζ = 1/2": [36, 36, 57, 57, 85, 85, 94, 94, 101, 101, 113, 113, 124, 124, 127, 127, 132, 132, 154, 154, 155, 155, 169, 169, 171, 171, 191, 191, 203, 203, "…", 3476, 3476, 3477, 3477, 3502, 3502, 3534, 3534, 3568, 3568]}}, "density_of_states": {"bin_width_cm-1": 200, "percent_of_modes": [22, 19, 6, 16, 7, 6, 0, 0, 8, 0, 0, 1, 0, 0, 0, 0, 3, 12, 0]}, "mean_frequency_cm-1": 1030, "mean_frequency_by_element_cm-1": {"Na": 186, "H": 1681, "P": 573, "O": 403}, "debye_temperature_of_the_mean_frequency_K": 1976, "widest_gap_cm-1": 974, "branch_groups": [{"branches": 52, "range_cm-1": [0, 301], "kinetic_energy_percent": {"O": 68, "Na": 22}}, {"branches": 2, "range_cm-1": [312, 328], "kinetic_energy_percent": {"O": 57, "Na": 36}}, {"branches": 4, "range_cm-1": [450, 492], "kinetic_energy_percent": {"O": 80, "P": 10}}, {"branches": 26, "range_cm-1": [535, 821], "kinetic_energy_percent": {"H": 88}}, {"branches": 6, "range_cm-1": [831, 881], "kinetic_energy_percent": {"H": 95}}, {"branches": 2, "range_cm-1": [971, 984], "kinetic_energy_percent": {"O": 81, "P": 13}}, {"branches": 8, "range_cm-1": [1033, 1141], "kinetic_energy_percent": {"H": 47, "O": 31, "P": 22}}, {"branches": 10, "range_cm-1": [1632, 1731], "kinetic_energy_percent": {"H": 94}}, {"branches": 2, "range_cm-1": [2397, 2402], "kinetic_energy_percent": {"H": 97}}, {"branches": 4, "range_cm-1": [3376, 3399], "kinetic_energy_percent": {"H": 94}}, {"branches": 2, "range_cm-1": [3421, 3431], "kinetic_energy_percent": {"H": 95}}, {"branches": 14, "range_cm-1": [3437, 3608], "kinetic_energy_percent": {"H": 94}}], "zero_point_energy_meV_per_atom": 191.6, "vibrational_free_energy_meV_per_atom": {"50 K": 191, "100 K": 190, "200 K": 183, "298 K": 171, "600 K": 110, "1000 K": -13}, "vibrational_entropy_J_per_K_mol_atoms": {"50 K": 1.1, "100 K": 3.9, "200 K": 9.5, "298 K": 14.0, "600 K": 24.6, "1000 K": 34.1}, "isochoric_heat_capacity_J_per_K_mol_atoms": {"50 K": 2.4, "100 K": 5.9, "200 K": 10.1, "298 K": 12.8, "600 K": 17.3, "1000 K": 20.0}, "isochoric_specific_heat_at_298_K_J_per_g_K": 1.3, "mean_on_site_force_constant_N_per_m": {"Na": 58, "H": 254, "P": 976, "O": 461}, "rms_displacement_along_one_axis_at_298_K_Å": {"Na": 0.151, "H": 0.188, "P": 0.116, "O": 0.149}, "rms_displacement_along_one_axis_at_0_K_Å": {"Na": 0.072, "H": 0.139, "P": 0.051, "O": 0.075}, "rms_displacement_by_axis_at_298_K_Å": {"Na": {"a": 0.147, "b": 0.143, "c": 0.163}, "H": {"a": 0.198, "b": 0.179, "c": 0.185}, "P": {"a": 0.125, "b": 0.104, "c": 0.117}, "O": {"a": 0.153, "b": 0.135, "c": 0.158}}}, "ground_state": {"method": "r²SCAN+rVV10", "program": "dft", "energy_above_hull_meV_per_atom": 10, "magnetic_order": "none"}, "notes_on_the_results": {"notes": ["The zone's boundary is listed only where a wave doubles the cell. The softest mode there has 61% of its kinetic energy on O, 23% on Na and 12% on P, and moves the atoms mostly along a.", "The displacements are rough, since they rest on long waves that slide layers, chains or molecules past one another.", "The remaining notes are on the crystal's structure and ground state.", "Its volume ends 5% smaller than in the measured structure from which it began. The calculation leaves out thermal and zero-point expansion."]}, "run_times": {"this_property": ["r²SCAN+rVV10 single point, 313 runs: from 6 s (44 atoms, 32 k-points) to 52 s (88 atoms, 16 k-points) on 16 vCPUs, summing to 1.8 h.", "r²SCAN DFPT permittivity and Born charges with their ground state (44 atoms, 24 k-points, further k-points of its own for the field's response): 19 s on 16 vCPUs (AMD EPYC).", "phonopy, phonon spectrum and thermal properties from given force constants (44 atoms): 13 s on 4 vCPUs (AMD EPYC).", "phonopy, phonon density of states from given force constants (44 atoms): 5 s on 4 vCPUs (AMD EPYC).", "phonopy, phonon dispersion from given force constants (44 atoms): 3 s on 4 vCPUs (AMD EPYC).", "Together these used 29 vCPU-hours."]}}